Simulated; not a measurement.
{"formula": "Hf2Pd9Sn", "space_group": "P4/mmm", "property": "plasma frequency and Fermi velocity", "method": {"name": "r²SCAN", "program": "The DFT code and BoltzTraP2 26.3.1", "known_error": "In our tests on 28 metals, its plasma frequencies missed the measured ones by 13% in the median and were mostly too high, most of all in the magnets Fe and FeSn, at 1.7 and 2.6 times the measured."}, "notes": ["BoltzTraP2 interpolated the bands from 702 irreducible k-points. The sums over the Fermi surface are at 300 K, without spin–orbit coupling. The plasma frequency is Drude's, unscreened. All electrons are taken to have one mean free path λ, which isn't calculated. Correlations that make electrons heavier are left out."], "values": {"plasma_frequency_eV": 2.28, "rms_fermi_velocity_1e5_m_per_s": 4.25, "resistivity_times_mean_free_path_1e-16_ohm_m2": 44.9, "lowest_plasma_frequency_eV": 1.38, "highest_plasma_frequency_eV": 2.62, "resistivity_times_mean_free_path_along_best_axis_1e-16_ohm_m2": 35.0, "resistivity_times_mean_free_path_along_worst_axis_1e-16_ohm_m2": 104}, "structure": {"cell": {"a": 3.985, "c": 11.98}, "sites": [["Hf", "2g", 0, 0, 0.3335], ["Pd", "1c", 0.5, 0.5, 0], ["Pd", "2e", 0, 0.5, 0.5], ["Pd", "2h", 0.5, 0.5, 0.3345], ["Pd", "4i", 0, 0.5, 0.1708], ["Sn", "1a", 0, 0, 0]], "relaxed_in": "r²SCAN", "starting_structure": "a calculated one from the Alexandria database"}, "ground_state": {"method": "r²SCAN", "program": "dft", "energy_above_hull_meV_per_atom": 0, "magnetic_order": "none"}, "notes_on_the_results": {"notes": ["The plasma frequency is 2.62 eV in the ab plane and 1.38 along c, with a root mean square of 2.28. On their own k-mesh, these sums have 0.18 states per eV and atom at the Fermi level.", "The resistivity times λ is 35.0 × 10⁻¹⁶ Ω m² in the ab plane and 104 along c, with a harmonic mean of 44.9."]}, "run_times": {"this_property": ["r²SCAN single point with band energies (12 atoms, 256 k-points, bands at 50 k-points): 33 s on 4 vCPUs (AMD EPYC).", "r²SCAN single point with band energies, 6 runs (12 atoms, 256 k-points): from 14 s (bands at 126 k-points) to 31 s (bands at 320 k-points) on 16 vCPUs (AMD EPYC), summing to 2.5 min.", "BoltzTraP2, band interpolation and Boltzmann transport, 4 runs (12 atoms, 4 bands): from 2 s (50 irreducible k-points) to 5 s (702 irreducible k-points) on 4 vCPUs (Intel Xeon), summing to 13 s.", "Together these used 44 vCPU-minutes."]}}